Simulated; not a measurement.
{"formula": "Y2MgRuC", "space_group": "P4/mmm", "property": "orbital make-up of the electronic states", "method": {"name": "r²SCAN, with Löwdin's projections of the states", "program": "our DFT code", "known_error": "In our tests on 61 crystals, our DFT code and VASP agreed within 0.05 eV on a centre and 1 point on a share nine times in ten, but another choice of orbitals often changes a share by 10 to 60% of itself, and typically moves a centre by 0.1 eV, or by 0.3 for an early metal's d and 0.7 for a metal's p."}, "notes": ["Our DFT code projects the states on free atoms' orbitals, made orthogonal by Löwdin's method, and our own script averages over energy, so counts and shares are approximate.", "A shell's centre is the mean energy of the middle 80% of its filled states, over all its element's atoms, and its marks are the means around their 10% and 90% points. Its count includes its share of the bonds, so a formally empty shell has one too.", "Energies are from the Fermi level, and states are counted down to −12 eV, or −17 for Y 4d and C 2p. A shell may have gaps between its marks, so its centre is a mean and needn't be a level. Weight in a distant band can pull a mark far out, and the centre too.", "Densities of states are of both spins, and are converged to about 5%, except beside narrow peaks and in dips. Those at the Fermi level are averaged over about 0.1 eV, so beside a steep edge they take in its tail.", "The rest of the states lies in shells that aren't named, such as most elements' outer s, or in no orbital, as between the atoms. Most metals' empty p shells aren't projected on, so their neighbours' counts and shares take in part of that weight.", "The d shell of Y is wide enough to take in part of the neighbours' states, so its weight in the filled states and at the Fermi level can be too high."], "structure": {"cell": {"a": 5.031, "c": 3.924}, "sites": [["Y", "2e", 0, 0.5, 0.5], ["Mg", "1a", 0, 0, 0], ["Ru", "1c", 0.5, 0.5, 0], ["C", "1d", 0.5, 0.5, 0.5]], "relaxed_in": "r²SCAN", "starting_structure": "a calculated one from the Alexandria database"}, "values": {"filled_shells": {"Y 4d": {"electrons_per_atom": 2.2, "centre_eV": -1.93, "lower_mark_eV": -5.3, "upper_mark_eV": -0.5}, "Ru 4d": {"electrons_per_atom": 7.2, "centre_eV": -2.43, "lower_mark_eV": -5.1, "upper_mark_eV": -1.1}, "C 2p": {"electrons_per_atom": 3.3, "centre_eV": -3.48, "lower_mark_eV": -5.3, "upper_mark_eV": -1.2}}, "states_at_the_fermi_level_per_eV_per_atom": 0.31, "mean_states_per_eV_per_atom_in_ranges_from_the_fermi_level": {"−1.5 to 0 eV": 0.58, "−0.3 to 0 eV": 0.37, "0 to 0.3 eV": 0.38, "0 to 1.5 eV": 0.51}, "shares_at_the_fermi_level_percent": {"Y 4d": 52, "Ru 4d": 17, "C 2p": 4, "the rest": 28}, "states_at_the_fermi_level_per_eV_per_atom_of_its_element": {"Y 4d": 0.4, "Ru 4d": 0.26, "C 2p": 0.06}}, "ground_state": {"method": "r²SCAN", "program": "our DFT code", "energy_above_hull_meV_per_atom": 0, "magnetic_order": "none"}, "notes_on_the_results": {"notes": ["Within 1.5 eV of the Fermi level the density of states, per eV and atom and averaged over about 0.1 eV, is highest (1.13) at the lower end of that range. Within 1.5 eV of the Fermi level it is lowest (0.31) at the Fermi level."]}, "run_times": {"this_property": ["Our DFT code, r²SCAN single point with density of states (5 atoms, 441 k-points, 2,873-point k-mesh for the density of states): 18 s on 4 vCPUs (AMD EPYC)."]}}